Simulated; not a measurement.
{"formula": "Au2SnSb", "space_group": "Pmmm", "property": "optical response and colour of a metal", "method": {"name": "r²SCAN", "program": "dft", "known_error": "In our tests on 21 metals, its reflectance near 633 nm missed the measured one by 4 percentage points in the median, but by 19 to 28 in copper, TiN and AuAl₂, and in an earlier test by 38 in VN."}, "notes": ["The spectrum is that of independent particles, without local fields or spin–orbit coupling. The free electrons' damping isn't calculated, but taken as 0.1 eV. The transitions between bands are smeared by 0.1 eV, and their lifetimes, which would smooth peaks and dips, are left out.", "A reflectance is a flat surface's at normal incidence, and the colour is that of its mirror reflection in daylight. They and ε are means over polarisations. The film is free-standing and has that mean ε, and the sunlight is AM1.5G. The sphere is far smaller than the wavelength, and a value for a range is a mean over photon energy. The dip is the lowest clear local minimum from 390 to 750 nm, and its place is only rough.", "r²SCAN puts the filled d bands of Au too high, so any transitions from them begin too low, in a true metal by some tenths of an eV.", "The lowest plasmon is taken as the first energy at which ε₁ rises through zero with an ε₂ under 2, or under 5 if that zero is sharp. The strongest peak of energy loss can lie far higher. Over 8 eV ε₁ often grazes zero, so the plasmon can be many eV wide, and another zero could have counted. Its energy hasn't been tested against measurement."], "values": {"unscreened_plasma_energy_of_free_electrons_eV": 9.48, "least_unscreened_plasma_energy_over_polarisations_eV": 9.2, "polarisation_of_plasmon_and_onset": "none, as they are those of the mean ε", "lowest_plasmon_eV": 9.95, "interband_onset_eV": null, "reflectance_percent": {"450 nm": 84, "550 nm": 82, "633 nm": 77, "650 nm": 78}, "permittivity_at_633_nm": {"ε1": -25, "ε2": 26}, "dip_in_reflectance": {"wavelength_nm": 640, "reflectance_percent": 77}, "interband_ε2": {"0.5 eV": 49, "0.75 eV": 31, "1 eV": 30, "1.25 eV": 27, "1.5 eV": 25, "2 eV": 25, "3 eV": 6.1, "5 eV": 2.9}, "plasmonic_quality_−ε1/ε2_at_633_nm": 0.96, "colour_CIELAB": {"L*": 92, "a*": -2, "b*": -2, "C*": 2}, "sunlight_absorbed_by_an_opaque_piece_percent": 15, "daylight_through_a_10_nm_film_percent": 14, "width_of_hyperbolic_range_eV": 0.0, "absorption_of_a_small_sphere_in_water_um2_per_um3": {"400 to 700 nm": 6.6, "700 to 1350 nm": 1.8}, "mean_interband_ε2_from_800_to_2500_nm": 31}, "structure": {"cell": {"a": 3.989, "b": 4.057, "c": 5.712}, "sites": [["Au", "1a", 0, 0, 0], ["Au", "1h", 0.5, 0.5, 0.5], ["Sn", "1c", 0, 0, 0.5], ["Sb", "1f", 0.5, 0.5, 0]], "relaxed_in": "r²SCAN", "starting_structure": "a calculated one from the Alexandria database"}, "ground_state": {"method": "r²SCAN", "program": "dft", "energy_above_hull_meV_per_atom": 30, "magnetic_order": "none"}, "notes_on_the_results": {"notes": ["The free electrons' plasma energy is 9.48 eV (9.7 along a, 9.6 along b and 9.2 along c). With the transitions between bands, the lowest plasmon lies at 9.95 eV, where the mean ε₁ rises through zero and ε₂, with the free electrons' part, is 1.3.", "The mean ε₂ of the transitions between bands is already over 1 at 0.3 eV, the lowest energy that is looked at, so no onset is given. A clear window, in which it stays under 1 just above the plasmon, is looked for only where the plasmon lies under 5 eV.", "The absorption of a small sphere of it in water has no strong, clear peak between 0.5 and 5 eV, but rises to 180 μm² per μm³ by 5 eV. The sphere's plasmon needs ε₁ near −3.5 and a small ε₂.", "The remaining notes are on the crystal's structure and ground state.", "The crystal's structure is within 0.1 Å of space group P4/mmm.", "The crystal's relaxation began in space group Pm with 4 atoms in the primitive cell, and ended within 0.03 Å of the higher symmetry of space group Pmmm."]}, "run_times": {"this_property": ["r²SCAN single point with independent-particle optics (4 atoms, 640 k-points, 320-point k-mesh for the optics, 64 bands, k·p interpolation between the k-points): 1.9 min on 4 vCPUs (Intel Xeon)."]}}